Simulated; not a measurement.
{"formula": "Sr2CaGa2", "space_group": "P4/mbm", "property": "electric field gradients and quadrupole couplings", "method": {"name": "r²SCAN", "program": "dft", "known_error": "These runs use the DFT code's usual PAW data, as the ground state did."}, "notes": ["The gradients are for atoms at rest. Vzz is the tensor's principal value of largest size. A coupling is the size of eQVzz/h, for the isotope's tabulated quadrupole moment Q (Stone, IAEA, INDC(NDS)-0833, 2021).", "The gradients are those of the magnetic state, whose order, uneven filling of the orbitals or slight distortion can give a site a gradient or an asymmetry that the structure's symmetry forbids. Where it makes a site's atoms differ, the largest is given. An NQR line leaves out the hyperfine field of that order, which would split it."], "caution": "Some of these results are doubtful; see the notes after them.", "structure": {"cell": {"a": 8.208, "c": 4.858}, "sites": [["Sr", "4g", 0.1749, 0.6749, 0], ["Ca", "2b", 0, 0, 0.5], ["Ga", "4h", 0.3925, 0.8925, 0.5]], "relaxed_in": "r²SCAN", "starting_structure": "a calculated one from the Alexandria database"}, "values": {"sites": {"Sr": {"Vzz_1e21_V_per_m2": 5.73, "asymmetry": 0.05, "isotope": "87Sr", "quadrupole_coupling_size_MHz": 42.2, "highest_NQR_line_MHz": 7.04}, "Ca": {"Vzz_1e21_V_per_m2": 1.97, "asymmetry": 0.0, "isotope": "43Ca", "quadrupole_coupling_size_MHz": 1.94, "highest_NQR_line_MHz": 0.416}, "Ga": {"Vzz_1e21_V_per_m2": -6.48, "asymmetry": 0.37, "Vzz_axis": "at right angles to c (towards a neighbouring Ga)", "isotope": "69Ga", "quadrupole_coupling_size_MHz": 26.8, "highest_NQR_line_MHz": 13.7}}}, "ground_state": {"method": "r²SCAN", "program": "dft", "energy_above_hull_meV_per_atom": 67, "magnetic_order": "ferromagnetic", "kind_of_order_is_decided_in_this_method": false}, "notes_on_the_results": {"notes": ["At Sr and Ca, a coarser mesh of k-points may change the gradient by up to a quarter, or by 0.04 × 10²¹ V/m² where it is small.", "The remaining notes are on the crystal's structure and ground state.", "The crystal's relaxation moved far from the starting structure.", "The magnetic order is undecided, since no order with opposed spins was tried. DFT often gives a metal weak moments that the real one lacks, so this one's may not be real."]}, "run_times": {"this_property": ["r²SCAN single point with electric field gradients (10 atoms, 1,176 k-points, spin-polarised): 95 s on 16 vCPUs (Intel Xeon).", "r²SCAN single point with electric field gradients on a coarser k-mesh as a check (10 atoms, 576 k-points, spin-polarised): 4.0 min on 4 vCPUs (Intel Xeon).", "Together these used 41 vCPU-minutes."]}}